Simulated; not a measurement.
{"formula": "La2Bi7O14", "space_group": "P1", "property": "electric field gradients and quadrupole couplings", "method": {"name": "r²SCAN+rVV10", "program": "dft", "known_error": "In our tests on 74 crystals, none a known magnet or with a U, 83 quadrupole couplings lay typically 10% from the measured ones, but small ones can be far off, and in four salts with nearly degenerate d orbitals Fe's Mössbauer splittings were mostly 1.6 to 3 times too large."}, "notes": ["The gradients are for atoms at rest. Vzz is the tensor's principal value of largest size. A coupling is the size of eQVzz/h, for the isotope's tabulated quadrupole moment Q (Stone, IAEA, INDC(NDS)-0833, 2021, and for Bi arXiv:2503.19488). A site's number counts its element's sites in the structure's order. The gradients are calculated with harder PAW data than usual, which can change the gradients at elements other than Bi by about a tenth.", "Spin–orbit coupling is left out, which can move the gradients at and beside Bi. In our tests it moved some heavy elements' by next to nothing, and Bi's in Bi₂Se₃ by over half.", "The gradients are those of the magnetic state, whose order, uneven filling of the orbitals or slight distortion can give a site a gradient or an asymmetry that the structure's symmetry forbids. Where it makes a site's atoms differ, the largest is given. An NQR line leaves out the hyperfine field of that order, which would split it.", "The remaining notes are on the crystal's structure and ground state.", "r²SCAN+rVV10 can choose the wrong magnetic order, or give one to a crystal that really has none."], "caution": "Some of these results are doubtful; see the notes after them.", "values": {"sites": {"La1": {"Vzz_1e21_V_per_m2": 17.7, "asymmetry": 0.49, "isotope": "139La", "quadrupole_coupling_size_MHz": 88.2, "highest_NQR_line_MHz": 18.4}, "La2": {"Vzz_1e21_V_per_m2": -13.1, "asymmetry": 0.55, "isotope": "139La", "quadrupole_coupling_size_MHz": 65.2, "highest_NQR_line_MHz": 13.5}, "Bi1": {"Vzz_1e21_V_per_m2": -59.6, "asymmetry": 0.18, "Vzz_axis": "at 18° to its shortest bond (to O)", "isotope": "209Bi", "quadrupole_coupling_size_MHz": 608, "highest_NQR_line_MHz": 101}, "Bi2": {"Vzz_1e21_V_per_m2": -62.0, "asymmetry": 0.03, "Vzz_axis": "at 44° to its shortest bond (to O)", "isotope": "209Bi", "quadrupole_coupling_size_MHz": 632, "highest_NQR_line_MHz": 105}, "Bi3": {"Vzz_1e21_V_per_m2": -29.5, "asymmetry": 0.87, "Vzz_axis": "towards a neighbouring O", "isotope": "209Bi", "quadrupole_coupling_size_MHz": 301, "highest_NQR_line_MHz": 46.9}, "Bi4": {"Vzz_1e21_V_per_m2": -61.6, "asymmetry": 0.37, "Vzz_axis": "at 41° to its shortest bond (to O)", "isotope": "209Bi", "quadrupole_coupling_size_MHz": 628, "highest_NQR_line_MHz": 104}, "Bi5": {"Vzz_1e21_V_per_m2": -34.8, "asymmetry": 0.43, "Vzz_axis": "at 51° to its shortest bond (to O)", "isotope": "209Bi", "quadrupole_coupling_size_MHz": 355, "highest_NQR_line_MHz": 58.3}, "Bi6": {"Vzz_1e21_V_per_m2": -65.1, "asymmetry": 0.14, "Vzz_axis": "at 21° to its shortest bond (to O)", "isotope": "209Bi", "quadrupole_coupling_size_MHz": 665, "highest_NQR_line_MHz": 111}, "Bi7": {"Vzz_1e21_V_per_m2": -67.9, "asymmetry": 0.3, "Vzz_axis": "at 39° to its shortest bond (to O)", "isotope": "209Bi", "quadrupole_coupling_size_MHz": 693, "highest_NQR_line_MHz": 115}, "O1": {"Vzz_1e21_V_per_m2": 7.66, "asymmetry": 0.43, "isotope": "17O", "quadrupole_coupling_size_MHz": 4.74, "highest_NQR_line_MHz": 1.38}, "O2": {"Vzz_1e21_V_per_m2": 5.29, "asymmetry": 0.92, "isotope": "17O", "quadrupole_coupling_size_MHz": 3.27, "highest_NQR_line_MHz": 0.876}, "O3": {"Vzz_1e21_V_per_m2": -5.99, "asymmetry": 0.92, "isotope": "17O", "quadrupole_coupling_size_MHz": 3.71, "highest_NQR_line_MHz": 0.993}, "O4": {"Vzz_1e21_V_per_m2": 8.57, "asymmetry": 0.24, "isotope": "17O", "quadrupole_coupling_size_MHz": 5.31, "highest_NQR_line_MHz": 1.57}, "O5": {"Vzz_1e21_V_per_m2": 6.36, "asymmetry": 0.62, "isotope": "17O", "quadrupole_coupling_size_MHz": 3.94, "highest_NQR_line_MHz": 1.11}, "O6": {"Vzz_1e21_V_per_m2": 7.27, "asymmetry": 0.89, "isotope": "17O", "quadrupole_coupling_size_MHz": 4.5, "highest_NQR_line_MHz": 1.21}, "O7": {"Vzz_1e21_V_per_m2": 7.5, "asymmetry": 0.85, "isotope": "17O", "quadrupole_coupling_size_MHz": 4.64, "highest_NQR_line_MHz": 1.26}, "O8": {"Vzz_1e21_V_per_m2": 7.13, "asymmetry": 0.49, "isotope": "17O", "quadrupole_coupling_size_MHz": 4.42, "highest_NQR_line_MHz": 1.27}, "O9": {"Vzz_1e21_V_per_m2": 2.32, "asymmetry": 0.46, "isotope": "17O", "quadrupole_coupling_size_MHz": 1.44, "highest_NQR_line_MHz": 0.415}, "O10": {"Vzz_1e21_V_per_m2": 5.73, "asymmetry": 0.65, "isotope": "17O", "quadrupole_coupling_size_MHz": 3.55, "highest_NQR_line_MHz": 0.995}, "O11": {"Vzz_1e21_V_per_m2": 7.76, "asymmetry": 0.33, "isotope": "17O", "quadrupole_coupling_size_MHz": 4.8, "highest_NQR_line_MHz": 1.41}, "O12": {"Vzz_1e21_V_per_m2": 7.05, "asymmetry": 0.82, "isotope": "17O", "quadrupole_coupling_size_MHz": 4.37, "highest_NQR_line_MHz": 1.19}, "O13": {"Vzz_1e21_V_per_m2": 7.66, "asymmetry": 0.33, "isotope": "17O", "quadrupole_coupling_size_MHz": 4.74, "highest_NQR_line_MHz": 1.39}, "O14": {"Vzz_1e21_V_per_m2": 6.97, "asymmetry": 0.21, "isotope": "17O", "quadrupole_coupling_size_MHz": 4.31, "highest_NQR_line_MHz": 1.28}}}, "structure": {"cell": {"a": 6.991, "b": 7.003, "c": 9.528, "alpha": 98.14, "beta": 97.1, "gamma": 118.37}, "sites": [["La", "1a", 0, 0, 0], ["La", "1a", 0.3297, 0.6495, 0.9676], ["Bi", "1a", 0.1827, 0.4372, 0.3202], ["Bi", "1a", 0.2766, 0.2545, 0.6631], ["Bi", "1a", 0.4603, 0.1234, 0.3092], ["Bi", "1a", 0.5619, 0.901, 0.6626], ["Bi", "1a", 0.644, 0.3038, 0.9704], ["Bi", "1a", 0.7642, 0.8433, 0.3219], ["Bi", "1a", 0.9031, 0.5342, 0.6608], ["O", "1a", 0.0814, 0.3807, 0.0972], ["O", "1a", 0.1127, 0.0725, 0.266], ["O", "1a", 0.414, 0.7833, 0.2824], ["O", "1a", 0.2279, 0.8013, 0.6282], ["O", "1a", 0.3083, 0.2509, 0.8859], ["O", "1a", 0.4031, 0.0524, 0.086], ["O", "1a", 0.5176, 0.4615, 0.3343], ["O", "1a", 0.5037, 0.597, 0.7375], ["O", "1a", 0.5985, 0.2487, 0.7244], ["O", "1a", 0.6445, 0.9938, 0.8941], ["O", "1a", 0.693, 0.7325, 0.0989], ["O", "1a", 0.7999, 0.1906, 0.3431], ["O", "1a", 1.0355, 0.3449, 0.7328], ["O", "1a", 1.0021, 0.6877, 0.8812]], "relaxed_in": "r²SCAN+rVV10", "starting_structure": "a calculated one from the Materials Project"}, "ground_state": {"method": "r²SCAN+rVV10", "program": "dft", "energy_above_hull_meV_per_atom": 69, "magnetic_order": "antiferromagnetic", "kind_of_order_is_decided_in_this_method": false}, "notes_on_the_results": {"notes": ["By Löwdin's projections, Bi2's p orbital along the axis of Vzz holds 0.77 electrons, and the two across it 0.55 each on average; Bi6's p orbital along the axis of Vzz holds 0.72 electrons, and the two across it 0.54 each on average; Bi7's p orbital along the axis of Vzz holds 0.75 electrons, and the two across it 0.54 each on average. These counts move charge from anions to cations, so they compare only between sites with like neighbours, and to about 0.03 electron. In our tests such counts followed large changes of a gradient, but not always those of about 10%.", "Where the asymmetry is near 1, Vzz's sign and axis say little.", "The remaining notes are on the crystal's structure and ground state.", "The crystal's relaxation moved far from the starting structure.", "The magnetic order is undecided, since the lowest states are too close to rank with confidence.", "The ground state's band edges weren't searched for again with spin–orbit coupling, so its gap with that may be too wide.", "Where a spin is spread over several atoms, as here, the gap in r²SCAN+rVV10 was typically about half of HSE06's in our tests."]}, "run_times": {"this_property": ["r²SCAN+rVV10 single point with electric field gradients (46 atoms, 60 k-points, spin-polarised, 800 eV cutoff): 38 min on 16 vCPUs (AMD EPYC).", "r²SCAN+rVV10 single point (46 atoms, 60 k-points, spin-polarised): 10 min on 16 vCPUs (AMD EPYC).", "Together these used 13 vCPU-hours."]}}